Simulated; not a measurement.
{"series": "Scattering at Ru(10-10), ending in Ru that lies 0.78 Å above the next layer, with about 8 annealed adsorbed atoms on each nm²", "what_changes": "the element", "about": "These values are gathered from the members' own records, and the series may have further members that aren't given here. A pair of members is compared in the methods that have both. The methods disagree on it if two put it in opposite orders, each by more than any stated margin, and it's otherwise too close to tell if one is within that margin. Signs are counted likewise. A percentage is null where the mean size is within the margin. Agreement between methods doesn't show that they're right.", "quantities": [{"quantity": "drift_lost", "methods_and_checks": ["Plane-wave PAW DFT in the DFT code gave the probabilities with which the face reflects each Bloch state at the Fermi level of a half-infinite crystal into each other one. Boltzmann's equation then gave what that costs a current along the face, with the crystal's own band velocities and one mean free path for all states. Nothing is fitted. Structures were relaxed in r²SCAN (with rVV10 under a sheet), in cells about 1 nm wide, but for steps and ordered layers. A learned potential first relaxed any defects and roughness, and annealed or melted any cover that was laid at random, which may have ordered. All methods share those structures. Faces and their endings were chosen by their geometry, and not by their energies. drift_lost is 0 for a face that keeps every electron's velocity along it, and 1 for a diffuse one, and it passes 1 where electrons are turned back. One minus it is the specularity that gives a thick film the same resistivity under Fuchs' boundary condition on this crystal's own Fermi surface. That isn't the one that the free-electron formula would fit, nor the share that keeps its wavevector. The added resistivity times the thickness is for one such face on a film that is much thicker than the mean free path, and doesn't depend on that path. Both are means over the current's directions in the face, unless one is named. A point defect's cross-section is the rise in drift_lost over the flat bare face's, times the area for each defect. The atoms are frozen. Left out are roughness on scales beyond the cell, any conduction by surface states or by a covering layer itself, collisions while an electron lingers at the face, and a thin film's own quantised bands. This method missed its lab check. The main method differed from 14 measured rises in resistivity of thin single-crystal films, of 6 elemental metals, by a factor of 1.8 on average (all too low), with a guessed roughness or cover and the other face diffuse. In the one magnet it was over fourfold too low. It differed from 12 measured effects of covering or roughening a face by a factor of 2.0 on average, and on differences between one metal's covers did hardly better than predicting none. Nearly all of those measurements are from one laboratory. No compound has a firm check. Earlier calculations of scattering at faces missed too. For adsorbates in eight small cells, a cutoff of 570 eV, a thicker slab and a denser self-consistent mesh each moved drift_lost by at most 1.5%, four times the summed k-points by at most 3% (but one bare face's by 7%), and a deeper and finer relaxation by at most 6%. Cells 1.5 times as wide moved it by at most 3% for four rough faces and by +13% for an oxidised one, and raised four lone adsorbates' cross-sections by 0 to 23%. A smearing of 0.2 eV can itself change a face's reflections. Quantum wave packets, in tight-binding models fitted to DFT, were run on wide unrelaxed films 4 to 10 nm thick, with a lifetime of 15 fs. Their rise over the bulk's resistivity was the following multiple of this model's for the same finite film: 1.07 to 1.4 for rough Cu(111) and Cu(100), 1.4 to 1.6 for rough Rh(111), 1.6 to 2.4 for rough Mo(100), 0.8 to 0.9 for flat Cu(111), 1.2 to 1.3 for flat Rh(111), and 1.6 to 1.9 for flat Mo(100). On flat Cu(100) they gave a rise of 2 to 4%, where this model gives under 0.5%."], "members": [{"member": "flat and bare", "r²SCAN": 0.454, "PBEsol": 0.444, "LAK": 0.458}, {"member": "about 8 C atoms on each nm², laid at random and annealed", "note": "Its two samples' drift_lost differs by 0.07.", "r²SCAN": 0.776, "PBEsol": 0.777, "LAK": 0.775}, {"member": "about 8 F atoms on each nm², laid at random and annealed", "r²SCAN": 0.809, "PBEsol": 0.805, "LAK": 0.81}, {"member": "about 8 H atoms on each nm², laid at random and annealed", "note": "The two samples have the same energy within 5 meV, and are probably one ordered structure, so their mean isn't one over disorder.", "r²SCAN": 0.607, "PBEsol": 0.591, "LAK": 0.622}, {"member": "about 8 N atoms on each nm², laid at random and annealed", "r²SCAN": 0.741, "PBEsol": 0.74, "LAK": 0.74}, {"member": "about 8 O atoms on each nm², laid at random and annealed", "note": "The two samples have the same energy within 5 meV, and are probably one ordered structure, so their mean isn't one over disorder.", "r²SCAN": 0.798, "PBEsol": 0.798, "LAK": 0.797}], "agreement": {"margin": 0.02, "all methods": {"on_each_member's_sign": {"agree": 6, "disagree": 0}, "on_each_pair's_order": {"agree": 14, "disagree": 0, "too_close_to_tell": 1}}, "PBEsol against r²SCAN": {"on_each_member's_sign": {"agree": 6, "disagree": 0}, "on_each_pair's_order": {"agree": 14, "disagree": 0, "too_close_to_tell": 1}, "mean_difference": -0.005, "mean_absolute_difference_as_percent_of_the_mean_size": 0.8, "mean_absolute_difference_in_changes_between_members_as_percent_of_their_mean_size": 5.0}, "LAK against r²SCAN": {"on_each_member's_sign": {"agree": 6, "disagree": 0}, "on_each_pair's_order": {"agree": 14, "disagree": 0, "too_close_to_tell": 1}, "mean_difference": 0.00283, "mean_absolute_difference_as_percent_of_the_mean_size": 0.5, "mean_absolute_difference_in_changes_between_members_as_percent_of_their_mean_size": 4.1}}}]}